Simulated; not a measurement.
{"formula": "YNb3Fe8", "space_group": "P3m1", "property": "Bader charges", "method": {"name": "r²SCAN, with Bader's analysis of the density", "program": "our DFT code", "known_error": "In our tests on over 100 crystals, our DFT code's and VASP's mean charges of an element differed by 0.01 e in the median, and by about 0.3 e at most, in perchlorates, where our DFT code's match a calculation with all the electrons."}, "notes": ["Sites are numbered by element in the order of the structure's list, and are given only where an element's atoms differ by 0.05 e or more.", "A Bader charge is not an oxidation state: in a salt it's usually smaller, and in an alloy it also counts how the atoms share the space.", "Our own script averages the atoms' charges, and gives any maximum of the density on a bond between two like atoms of a non-metal or metalloid to those atoms.", "Electrons between the atoms, as in an electride, count as an atom's unless the density has a maximum there.", "The remaining notes are on the crystal's structure and ground state.", "r²SCAN puts the magnetic metals Cr, Fe and Co too low in energy beside many of their compounds, so one that has been made can seem unstable, most of all where that element is among its competing phases.", "A non-collinear magnetic order, of which none was calculated, may be lower.", "r²SCAN can give a metal moments that are too large, or that the real one lacks, and can choose the wrong order."], "structure": {"cell": {"a": 4.965, "c": 8.125}, "sites": [["Y", "1a", 0, 0, 0], ["Nb", "1a", 0, 0, 0.3895], ["Nb", "1b", "1/3", "2/3", 0.4935], ["Nb", "1b", "1/3", "2/3", 0.8638], ["Fe", "1c", "2/3", "1/3", 0.4359], ["Fe", "1c", "2/3", "1/3", 0.9364], ["Fe", "3d", 0.4988, 0.5012, 0.1924], ["Fe", "3d", 0.8342, 0.1658, 0.6811]], "relaxed_in": "r²SCAN", "starting_structure": "a calculated one from the Alexandria database"}, "values": {"mean_charges_e": {"Y": 1.47, "Nb": 0.75, "Fe": -0.47}, "charges_of_unlike_sites_e": {"Nb1": 0.77, "Nb2": 0.81, "Nb3": 0.68, "Fe1": -0.36, "Fe2": -0.54, "Fe3": -0.48, "Fe4": -0.46}, "mean_basin_volumes_Å3": {"Y": 13.6, "Nb": 16.0, "Fe": 14.0}}, "ground_state": {"method": "r²SCAN", "program": "our DFT code", "energy_above_hull_meV_per_atom": 49, "magnetic_order": "ferrimagnetic"}, "run_times": {"this_property": ["Our DFT code, r²SCAN single point with Bader charges (12 atoms, 600 k-points, spin-polarised): 60 s on 16 vCPUs (AMD EPYC)."]}}